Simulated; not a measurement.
{"material": "amorphous Tb₂Zr₂O₇ on GaN", "family": "amorphous insulators on GaN and silicon carbide", "design": {"channel": "GaN", "host": "Zr", "guest": "Tb", "share": 0.5, "nitrogen": 0}, "what": "one periodic stack of amorphous Tb₂Zr₂O₇ and GaN(0001), with two interfaces", "formula": "Ga120Tb18Zr18H18N120O72", "method": "Quenched from the melt with the learned potential PET-MAD, and partly relaxed in r²SCAN (our DFT code) with the channel's inner planes held. The barriers use this stack's line-up, HSE06 edges for the channel, and dielectric-dependent PBE0 edges for the vibrating glass. The channel is two mirrored halves, whose backs are capped with hydrogen and face each other across a gap.", "check_against_measurements": {"summary": "Barriers for holes were compared with 18 photoemission values from three groups, mostly of simple oxides on GaN. A change of insulator within one group's values was 0.63 eV off, against 1.03 eV for predicting no change, but among the metal oxides alone it was hardly better than predicting no change. Barriers for electrons failed the same check (1.6 eV off, no better than no change), and oxynitrides, the interface's own dipole and the other properties are unchecked.", "properties": {"barrier for holes": {"bar": "missed, with an error in a change of 0.63 eV, where 0.5 was allowed and predicting no change gives 1.03", "least_change_taken_as_resolved": "0.65 eV"}}, "failed": {"barrier for electrons": "an error in a change of 1.63 eV, against a bar of 0.50 and 1.60 for predicting no change"}}, "known_limit": "Against 12 measured cases on GaN and SiC, ten of this method's conduction edges were within about 0.8 eV, as often high as low. MgO's was about 3 eV too low, and that of an oxide of Al and Ti 1.5 eV too high. So a change in the barrier for electrons between insulators was no better than predicting none. Where our DFT code holds a lanthanide's 4f shell in the core, it uses pslibrary's PAW files with an added f projector. That projector was set by agreement with VASP, so a repeat in VASP isn't wholly independent.", "caveats": ["The learned potential treated Tb as Y. DFT has Tb with its 4f shell in the core, so the edges leave out any 4f levels.", "By our own rule, a cell is partly crystallised if its cations' strongest Bragg peak is over half a perfect crystal's. Glassy ones have 0.15 to 0.4 of it, and some lie between.", "The hybrid's gaps of these glasses can miss those of real films by about 2 eV either way. Silica's is 9.9 eV against a measured 8.9 (Afanas'ev and Stesmans, 2000), and MgO's barriers on GaN are 2.3 eV for holes and 0.1 for electrons, against a measured 1.2 and 2.8 (Supardan and colleagues, 2019)."], "against_photoemission": "This very pair wasn't compared. In the check's ZrO₂ on GaN, the insulator's conduction edge over the channel's valence edge is 0.32 eV below one group's measured value, and the barrier for holes is 0.75 eV above one group's measured value. This design may miss by another amount.", "quench_ps": 13.8, "partly_crystallised": false, "strongest_bragg_peak_of_the_cations": 0.327, "barriers_ev": {"electrons": 1.184, "holes": 1.391}, "r2scan_gap_at_one_k_point_ev": 2.427, "largest_force_left_ev_angstrom": 0.075, "structure_from_learned_potential": {"lattice_angstrom": [[9.567, 5.524, 0.0], [-9.567, 5.524, 0.0], [0.0, 0.0, 45.001]], "sites_fractional": [["Ga", 0.9977, 0.5016, 0.615], ["Ga", 0.1662, 0.8361, 0.6249], ["Ga", 0.9968, 0.0013, 0.6239], ["Ga", 0.1692, 0.335, 0.6238], ["Ga", 0.3269, 0.662, 0.6235], ["Ga", 0.3278, 0.1625, 0.6248], ["Ga", 0.5032, 0.5018, 0.6247], ["Ga", 0.6532, 0.834, 0.6236], ["Ga", 0.504, 0.0078, 0.6238], ["Ga", 0.6668, 0.335, 0.6256], ["Ga", 0.8299, 0.6735, 0.6259], ["Ga", 0.8427, 0.1761, 0.6239], ["N", 0.1638, 0.6702, 0.6085], ["N", 0.3331, 0.0008, 0.6097], ["N", 0.1635, 0.1664, 0.6093], ["N", 0.3366, 0.5014, 0.6095], ["N", 0.4887, 0.834, 0.6087], ["N", 0.4983, 0.3301, 0.6105], ["N", 0.6647, 0.6705, 0.6095], ["N", 0.8293, 0.0015, 0.6102], ["N", 0.6721, 0.1729, 0.6097], ["N", 0.8304, 0.5046, 0.6102], ["N", 0.9987, 0.8338, 0.6102], ["N", 0.0071, 0.3397, 0.6074], ["Ga", 0.1686, 0.6695, 0.5649], ["Ga", 0.3336, 0.0004, 0.5663], ["Ga", 0.1664, 0.1663, 0.5661], ["Ga", 0.3343, 0.5002, 0.5662], ["Ga", 0.4987, 0.8337, 0.5658], ["Ga", 0.4993, 0.3324, 0.5667], ["Ga", 0.6661, 0.6672, 0.5663], ["Ga", 0.8327, 0.9998, 0.5664], ["Ga", 0.6673, 0.1675, 0.5663], ["Ga", 0.8304, 0.5006, 0.5655], ["Ga", 0.9998, 0.8331, 0.5666], ["Ga", 0.001, 0.3322, 0.5644], ["N", 0.0, 0.5, 0.5516], ["N", 0.1667, 0.8333, 0.5516], ["N", 0.0, 0.0, 0.5516], ["N", 0.1667, 0.3333, 0.5516], ["N", 0.3333, 0.6667, 0.5516], ["N", 0.3333, 0.1667, 0.5516], ["N", 0.5, 0.5, 0.5516], ["N", 0.6667, 0.8333, 0.5516], ["N", 0.5, 0.0, 0.5516], ["N", 0.6667, 0.3333, 0.5516], ["N", 0.8333, 0.6667, 0.5516], ["N", 0.8333, 0.1667, 0.5516], ["Ga", 0.0, 0.5, 0.5081], ["Ga", 0.1667, 0.8333, 0.5081], ["Ga", 0.0, 0.0, 0.5081], ["Ga", 0.1667, 0.3333, 0.5081], ["Ga", 0.3333, 0.6667, 0.5081], ["Ga", 0.3333, 0.1667, 0.5081], ["Ga", 0.5, 0.5, 0.5081], ["Ga", 0.6667, 0.8333, 0.5081], ["Ga", 0.5, 0.0, 0.5081], ["Ga", 0.6667, 0.3333, 0.5081], ["Ga", 0.8333, 0.6667, 0.5081], ["Ga", 0.8333, 0.1667, 0.5081], ["N", 0.1667, 0.6667, 0.4938], ["N", 0.3333, 1.0, 0.4938], ["N", 0.1667, 0.1667, 0.4938], ["N", 0.3333, 0.5, 0.4938], ["N", 0.5, 0.8333, 0.4938], ["N", 0.5, 0.3333, 0.4938], ["N", 0.6667, 0.6667, 0.4938], ["N", 0.8333, 1.0, 0.4938], ["N", 0.6667, 0.1667, 0.4938], ["N", 0.8333, 0.5, 0.4938], ["N", 0.0, 0.8333, 0.4938], ["N", 1.0, 0.3333, 0.4938], ["Ga", 0.1667, 0.6667, 0.4504], ["Ga", 0.3333, 1.0, 0.4504], ["Ga", 0.1667, 0.1667, 0.4504], ["Ga", 0.3333, 0.5, 0.4504], ["Ga", 0.5, 0.8333, 0.4504], ["Ga", 0.5, 0.3333, 0.4504], ["Ga", 0.6667, 0.6667, 0.4504], ["Ga", 0.8333, 1.0, 0.4504], ["Ga", 0.6667, 0.1667, 0.4504], ["Ga", 0.8333, 0.5, 0.4504], ["Ga", 0.0, 0.8333, 0.4504], ["Ga", 1.0, 0.3333, 0.4504], ["N", 0.0, 0.5, 0.4361], ["N", 0.1667, 0.8333, 0.4361], ["N", 0.0, 0.0, 0.4361], ["N", 0.1667, 0.3333, 0.4361], ["N", 0.3333, 0.6667, 0.4361], ["N", 0.3333, 0.1667, 0.4361], ["N", 0.5, 0.5, 0.4361], ["N", 0.6667, 0.8333, 0.4361], ["N", 0.5, 0.0, 0.4361], ["N", 0.6667, 0.3333, 0.4361], ["N", 0.8333, 0.6667, 0.4361], ["N", 0.8333, 0.1667, 0.4361], ["Ga", 0.0, 0.5, 0.3926], ["Ga", 0.1667, 0.8333, 0.3926], ["Ga", 0.0, 0.0, 0.3926], ["Ga", 0.1667, 0.3333, 0.3926], ["Ga", 0.3333, 0.6667, 0.3926], ["Ga", 0.3333, 0.1667, 0.3926], ["Ga", 0.5, 0.5, 0.3926], ["Ga", 0.6667, 0.8333, 0.3926], ["Ga", 0.5, 0.0, 0.3926], ["Ga", 0.6667, 0.3333, 0.3926], ["Ga", 0.8333, 0.6667, 0.3926], ["Ga", 0.8333, 0.1667, 0.3926], ["N", 0.1667, 0.6667, 0.3784], ["N", 0.3333, 1.0, 0.3784], ["N", 0.1667, 0.1667, 0.3784], ["N", 0.3333, 0.5, 0.3784], ["N", 0.5, 0.8333, 0.3784], ["N", 0.5, 0.3333, 0.3784], ["N", 0.6667, 0.6667, 0.3784], ["N", 0.8333, 1.0, 0.3784], ["N", 0.6667, 0.1667, 0.3784], ["N", 0.8333, 0.5, 0.3784], ["N", 0.0, 0.8333, 0.3784], ["N", 1.0, 0.3333, 0.3784], ["H", 0.3333, 1.0, 0.3557], ["H", 0.1667, 0.1667, 0.3557], ["H", 0.3333, 0.5, 0.3557], ["H", 0.5, 0.8333, 0.3557], ["H", 0.6667, 0.6667, 0.3557], ["H", 0.6667, 0.1667, 0.3557], ["H", 0.8333, 0.5, 0.3557], ["H", 0.0, 0.8333, 0.3557], ["H", 1.0, 0.3333, 0.3557], ["Ga", 0.0073, 0.5073, 0.999], ["Ga", 0.1687, 0.8343, 0.9998], ["Ga", 0.0, 0.9957, 0.9996], ["Ga", 0.1682, 0.3323, 0.9994], ["Ga", 0.3378, 0.667, 0.0004], ["Ga", 0.3341, 0.1664, 0.9983], ["Ga", 0.5015, 0.4969, 0.0014], ["Ga", 0.6686, 0.8291, 0.0009], ["Ga", 0.5048, 0.9987, 0.0002], ["Ga", 0.6681, 0.3329, 0.9988], ["Ga", 0.837, 0.666, 0.0009], ["Ga", 0.8351, 0.1668, 0.0022], ["N", 0.1722, 0.6703, 0.0145], ["N", 0.3367, 0.0005, 0.013], ["N", 0.1668, 0.165, 0.0134], ["N", 0.3334, 0.4981, 0.0143], ["N", 0.5029, 0.8323, 0.0147], ["N", 0.5002, 0.3292, 0.0144], ["N", 0.6693, 0.6643, 0.0149], ["N", 0.8362, 0.999, 0.0145], ["N", 0.6683, 0.1678, 0.0146], ["N", 0.8363, 0.498, 0.0137], ["N", 0.0028, 0.8328, 0.0147], ["N", 0.0035, 0.3366, 0.0135], ["Ga", 0.1673, 0.6672, 0.0576], ["Ga", 0.3338, 0.0003, 0.057], ["Ga", 0.167, 0.1665, 0.0571], ["Ga", 0.3331, 0.4997, 0.0576], ["Ga", 0.5002, 0.8333, 0.0578], ["Ga", 0.4999, 0.3321, 0.0575], ["Ga", 0.6671, 0.6664, 0.058], ["Ga", 0.8341, 0.9997, 0.0578], ["Ga", 0.6665, 0.1672, 0.0578], ["Ga", 0.8336, 0.4992, 0.0572], ["Ga", 0.0006, 0.8334, 0.0578], ["Ga", 0.0011, 0.3345, 0.0573], ["N", 0.0, 0.5, 0.0719], ["N", 0.1667, 0.8333, 0.0719], ["N", 0.0, 0.0, 0.0719], ["N", 0.1667, 0.3333, 0.0719], ["N", 0.3333, 0.6667, 0.0719], ["N", 0.3333, 0.1667, 0.0719], ["N", 0.5, 0.5, 0.0719], ["N", 0.6667, 0.8333, 0.0719], ["N", 0.5, 0.0, 0.0719], ["N", 0.6667, 0.3333, 0.0719], ["N", 0.8333, 0.6667, 0.0719], ["N", 0.8333, 0.1667, 0.0719], ["Ga", 0.0, 0.5, 0.1154], ["Ga", 0.1667, 0.8333, 0.1154], ["Ga", 0.0, 0.0, 0.1154], ["Ga", 0.1667, 0.3333, 0.1154], ["Ga", 0.3333, 0.6667, 0.1154], ["Ga", 0.3333, 0.1667, 0.1154], ["Ga", 0.5, 0.5, 0.1154], ["Ga", 0.6667, 0.8333, 0.1154], ["Ga", 0.5, 0.0, 0.1154], ["Ga", 0.6667, 0.3333, 0.1154], ["Ga", 0.8333, 0.6667, 0.1154], ["Ga", 0.8333, 0.1667, 0.1154], ["N", 0.1667, 0.6667, 0.1297], ["N", 0.3333, 1.0, 0.1297], ["N", 0.1667, 0.1667, 0.1297], ["N", 0.3333, 0.5, 0.1297], ["N", 0.5, 0.8333, 0.1297], ["N", 0.5, 0.3333, 0.1297], ["N", 0.6667, 0.6667, 0.1297], ["N", 0.8333, 1.0, 0.1297], ["N", 0.6667, 0.1667, 0.1297], ["N", 0.8333, 0.5, 0.1297], ["N", 0.0, 0.8333, 0.1297], ["N", 1.0, 0.3333, 0.1297], ["Ga", 0.1667, 0.6667, 0.1731], ["Ga", 0.3333, 1.0, 0.1731], ["Ga", 0.1667, 0.1667, 0.1731], ["Ga", 0.3333, 0.5, 0.1731], ["Ga", 0.5, 0.8333, 0.1731], ["Ga", 0.5, 0.3333, 0.1731], ["Ga", 0.6667, 0.6667, 0.1731], ["Ga", 0.8333, 1.0, 0.1731], ["Ga", 0.6667, 0.1667, 0.1731], ["Ga", 0.8333, 0.5, 0.1731], ["Ga", 0.0, 0.8333, 0.1731], ["Ga", 1.0, 0.3333, 0.1731], ["N", 0.0, 0.5, 0.1874], ["N", 0.1667, 0.8333, 0.1874], ["N", 0.0, 0.0, 0.1874], ["N", 0.1667, 0.3333, 0.1874], ["N", 0.3333, 0.6667, 0.1874], ["N", 0.3333, 0.1667, 0.1874], ["N", 0.5, 0.5, 0.1874], ["N", 0.6667, 0.8333, 0.1874], ["N", 0.5, 0.0, 0.1874], ["N", 0.6667, 0.3333, 0.1874], ["N", 0.8333, 0.6667, 0.1874], ["N", 0.8333, 0.1667, 0.1874], ["Ga", 0.0, 0.5, 0.2309], ["Ga", 0.1667, 0.8333, 0.2309], ["Ga", 0.0, 0.0, 0.2309], ["Ga", 0.1667, 0.3333, 0.2309], ["Ga", 0.3333, 0.6667, 0.2309], ["Ga", 0.3333, 0.1667, 0.2309], ["Ga", 0.5, 0.5, 0.2309], ["Ga", 0.6667, 0.8333, 0.2309], ["Ga", 0.5, 0.0, 0.2309], ["Ga", 0.6667, 0.3333, 0.2309], ["Ga", 0.8333, 0.6667, 0.2309], ["Ga", 0.8333, 0.1667, 0.2309], ["N", 0.1667, 0.6667, 0.2451], ["N", 0.3333, 1.0, 0.2451], ["N", 0.1667, 0.1667, 0.2451], ["N", 0.3333, 0.5, 0.2451], ["N", 0.5, 0.8333, 0.2451], ["N", 0.5, 0.3333, 0.2451], ["N", 0.6667, 0.6667, 0.2451], ["N", 0.8333, 1.0, 0.2451], ["N", 0.6667, 0.1667, 0.2451], ["N", 0.8333, 0.5, 0.2451], ["N", 0.0, 0.8333, 0.2451], ["N", 1.0, 0.3333, 0.2451], ["H", 0.3333, 1.0, 0.2677], ["H", 0.1667, 0.1667, 0.2677], ["H", 0.3333, 0.5, 0.2677], ["H", 0.5, 0.8333, 0.2677], ["H", 0.6667, 0.6667, 0.2677], ["H", 0.6667, 0.1667, 0.2677], ["H", 0.8333, 0.5, 0.2677], ["H", 0.0, 0.8333, 0.2677], ["H", 1.0, 0.3333, 0.2677], ["O", 0.649, 0.6591, 0.7216], ["Tb", 0.228, 0.8932, 0.8738], ["Tb", 0.9097, 0.1462, 0.8675], ["O", 0.6565, 0.3356, 0.9578], ["O", 0.1309, 0.9864, 0.9049], ["O", 0.6108, 0.8322, 0.6629], ["O", 0.3729, 0.8531, 0.9016], ["O", 0.0882, 0.7265, 0.7749], ["Zr", 0.2662, 0.7894, 0.7545], ["Zr", 0.9885, 0.8099, 0.93], ["O", 0.6399, 0.1085, 0.906], ["O", 0.8493, 0.6696, 0.96], ["O", 0.6587, 0.7073, 0.7791], ["O", 0.7607, 0.0202, 0.7181], ["Zr", 0.5623, 0.9603, 0.8735], ["Zr", 0.1503, 0.1451, 0.9312], ["O", 0.0745, 0.7178, 0.9036], ["Tb", 0.774, 0.8462, 0.689], ["O", 0.5162, 0.3532, 0.7197], ["O", 0.1782, 0.5266, 0.906], ["O", 0.105, 0.4741, 0.7879], ["Tb", 0.8448, 0.717, 0.7511], ["O", 0.54, 0.5042, 0.8512], ["O", 0.275, 0.6406, 0.6632], ["Tb", 0.6091, 0.5065, 0.806], ["O", 0.5908, 0.351, 0.8971], ["O", 0.158, 0.8217, 0.9581], ["O", 0.9338, 0.0106, 0.8359], ["O", 0.0908, 0.2, 0.7824], ["O", 0.5788, 0.8014, 0.8411], ["Tb", 0.9827, 0.1253, 0.7395], ["O", 0.6932, 0.9032, 0.8938], ["Zr", 0.1357, 0.9785, 0.6914], ["O", 0.9478, 0.8839, 0.7884], ["O", 0.9722, 0.3199, 0.7273], ["O", 0.7079, 0.1186, 0.8493], ["O", 0.532, 0.0079, 0.9591], ["Tb", 0.9844, 0.3408, 0.9329], ["O", 0.2902, 0.1378, 0.6655], ["O", 0.815, 0.5536, 0.7862], ["O", 0.8323, 0.1631, 0.9608], ["O", 0.1649, 0.3234, 0.9572], ["Tb", 0.1305, 0.4634, 0.6934], ["Tb", 0.353, 0.5025, 0.9313], ["O", 0.4174, 0.9203, 0.8397], ["Tb", 0.3731, 0.8369, 0.6857], ["O", 0.2874, 0.9356, 0.7224], ["Tb", 0.6692, 0.5249, 0.9322], ["Zr", 0.1128, 0.0641, 0.8099], ["O", 0.2898, 0.5382, 0.8414], ["O", 0.3776, 0.7108, 0.7808], ["O", 0.9055, 0.5041, 0.846], ["Zr", 0.3678, 0.7241, 0.8245], ["Zr", 0.4675, 0.6161, 0.7479], ["O", 0.4035, 0.1198, 0.8674], ["Tb", 0.3405, 0.3323, 0.6912], ["Tb", 0.7177, 0.1806, 0.6893], ["O", 0.4035, 0.4727, 0.7829], ["Zr", 0.4098, 0.0841, 0.8167], ["O", 0.7793, 0.7113, 0.8343], ["Tb", 0.4057, 0.1498, 0.7424], ["Tb", 0.5026, 0.1652, 0.9314], ["O", 0.0101, 0.9794, 0.9582], ["Zr", 0.212, 0.7016, 0.9326], ["Zr", 0.6664, 0.7059, 0.8735], ["O", 0.9582, 0.9057, 0.722], ["O", 0.0407, 0.529, 0.9583], ["O", 0.9097, 0.3433, 0.8882], ["O", 0.5197, 0.4806, 0.6648], ["O", 0.7678, 0.0129, 0.7794], ["O", 0.8412, 0.5472, 0.7233], ["O", 0.697, 0.3545, 0.6671], ["O", 0.3414, 0.6665, 0.959], ["O", 0.1813, 0.8468, 0.6663], ["Zr", 0.4084, 0.3115, 0.8677], ["O", 0.5223, 0.0316, 0.665], ["O", 0.8893, 0.2331, 0.6623], ["Zr", 0.6923, 0.9946, 0.9382], ["O", 0.5005, 0.4929, 0.9611], ["O", 0.1637, 0.634, 0.7261], ["O", 0.8053, 0.6744, 0.6667], ["O", 0.9852, 0.1527, 0.9122], ["Zr", 0.2014, 0.388, 0.8051], ["Zr", 0.0791, 0.4966, 0.8623], ["O", 0.6741, 0.8377, 0.9603], ["O", 0.2535, 0.2405, 0.8353], ["O", 0.5605, 0.2862, 0.8234], ["O", 0.9863, 0.9797, 0.665], ["O", 0.4704, 0.8121, 0.7305], ["O", 0.2032, 0.1473, 0.7212], ["O", 0.4468, 0.9921, 0.7783], ["O", 0.8169, 0.7161, 0.9013], ["O", 0.1844, 0.3447, 0.6642], ["O", 0.1755, 0.6965, 0.8426], ["Tb", 0.7215, 0.3178, 0.8633], ["O", 0.537, 0.5918, 0.9046], ["Zr", 0.7728, 0.8716, 0.8082], ["Zr", 0.6818, 0.4977, 0.6935], ["Zr", 0.6188, 0.9944, 0.7513], ["O", 0.6146, 0.1554, 0.7341], ["O", 0.3036, 0.1246, 0.7857], ["O", 0.0493, 0.3246, 0.841], ["O", 0.3191, 0.4902, 0.7204], ["Tb", 0.9772, 0.6943, 0.8187], ["Tb", 0.9667, 0.4902, 0.7551], ["O", 0.3216, 0.1579, 0.9568], ["O", 0.1798, 0.9404, 0.8289], ["O", 0.2994, 0.3043, 0.9037]]}, "structure_after_r2scan": {"lattice_angstrom": [[9.567, 5.524, 0.0], [-9.567, 5.524, 0.0], [0.0, 0.0, 45.001]], "sites_fractional": [["Ga", 0.9983, 0.5017, 0.6152], ["Ga", 0.1666, 0.8358, 0.6246], ["Ga", 0.9975, 0.001, 0.6239], ["Ga", 0.17, 0.3349, 0.6236], ["Ga", 0.3271, 0.6617, 0.6231], ["Ga", 0.3282, 0.1624, 0.6247], ["Ga", 0.504, 0.5017, 0.6245], ["Ga", 0.6534, 0.8342, 0.6236], ["Ga", 0.5042, 0.0078, 0.6236], ["Ga", 0.6671, 0.3349, 0.6254], ["Ga", 0.8306, 0.6734, 0.6257], ["Ga", 0.8435, 0.176, 0.624], ["N", 0.1642, 0.6701, 0.6082], ["N", 0.3336, 0.001, 0.6095], ["N", 0.1639, 0.1661, 0.6092], ["N", 0.3374, 0.5013, 0.6093], ["N", 0.4892, 0.834, 0.6086], ["N", 0.4987, 0.3299, 0.6104], ["N", 0.6654, 0.6711, 0.6095], ["N", 0.83, 0.0014, 0.6102], ["N", 0.673, 0.173, 0.6097], ["N", 0.8308, 0.5045, 0.6101], ["N", 0.9994, 0.834, 0.61], ["N", 0.0074, 0.3396, 0.6075], ["Ga", 0.1685, 0.6695, 0.5649], ["Ga", 0.3337, 0.0005, 0.5663], ["Ga", 0.1665, 0.1662, 0.5661], ["Ga", 0.3345, 0.5002, 0.5661], ["Ga", 0.4987, 0.8337, 0.5658], ["Ga", 0.4993, 0.3323, 0.5667], ["Ga", 0.6662, 0.6673, 0.5664], ["Ga", 0.8329, 0.9998, 0.5666], ["Ga", 0.6675, 0.1675, 0.5664], ["Ga", 0.8304, 0.5007, 0.5656], ["Ga", 0.9999, 0.8332, 0.5666], ["Ga", 0.0012, 0.3322, 0.5645], ["N", 0.0, 0.5, 0.5516], ["N", 0.1667, 0.8333, 0.5516], ["N", 0.0, 0.0, 0.5516], ["N", 0.1667, 0.3333, 0.5516], ["N", 0.3333, 0.6667, 0.5516], ["N", 0.3333, 0.1667, 0.5516], ["N", 0.5, 0.5, 0.5516], ["N", 0.6667, 0.8333, 0.5516], ["N", 0.5, 0.0, 0.5516], ["N", 0.6667, 0.3333, 0.5516], ["N", 0.8333, 0.6667, 0.5516], ["N", 0.8333, 0.1667, 0.5516], ["Ga", 0.0, 0.5, 0.5081], ["Ga", 0.1667, 0.8333, 0.5081], ["Ga", 0.0, 0.0, 0.5081], ["Ga", 0.1667, 0.3333, 0.5081], ["Ga", 0.3333, 0.6667, 0.5081], ["Ga", 0.3333, 0.1667, 0.5081], ["Ga", 0.5, 0.5, 0.5081], ["Ga", 0.6667, 0.8333, 0.5081], ["Ga", 0.5, 0.0, 0.5081], ["Ga", 0.6667, 0.3333, 0.5081], ["Ga", 0.8333, 0.6667, 0.5081], ["Ga", 0.8333, 0.1667, 0.5081], ["N", 0.1667, 0.6667, 0.4938], ["N", 0.3333, 1.0, 0.4938], ["N", 0.1667, 0.1667, 0.4938], ["N", 0.3333, 0.5, 0.4938], ["N", 0.5, 0.8333, 0.4938], ["N", 0.5, 0.3333, 0.4938], ["N", 0.6667, 0.6667, 0.4938], ["N", 0.8333, 1.0, 0.4938], ["N", 0.6667, 0.1667, 0.4938], ["N", 0.8333, 0.5, 0.4938], ["N", 0.0, 0.8333, 0.4938], ["N", 1.0, 0.3333, 0.4938], ["Ga", 0.1667, 0.6667, 0.4504], ["Ga", 0.3333, 1.0, 0.4504], ["Ga", 0.1667, 0.1667, 0.4504], ["Ga", 0.3333, 0.5, 0.4504], ["Ga", 0.5, 0.8333, 0.4504], ["Ga", 0.5, 0.3333, 0.4504], ["Ga", 0.6667, 0.6667, 0.4504], ["Ga", 0.8333, 1.0, 0.4504], ["Ga", 0.6667, 0.1667, 0.4504], ["Ga", 0.8333, 0.5, 0.4504], ["Ga", 0.0, 0.8333, 0.4504], ["Ga", 1.0, 0.3333, 0.4504], ["N", 0.0, 0.5, 0.4361], ["N", 0.1667, 0.8333, 0.4361], ["N", 0.0, 0.0, 0.4361], ["N", 0.1667, 0.3333, 0.4361], ["N", 0.3333, 0.6667, 0.4361], ["N", 0.3333, 0.1667, 0.4361], ["N", 0.5, 0.5, 0.4361], ["N", 0.6667, 0.8333, 0.4361], ["N", 0.5, 0.0, 0.4361], ["N", 0.6667, 0.3333, 0.4361], ["N", 0.8333, 0.6667, 0.4361], ["N", 0.8333, 0.1667, 0.4361], ["Ga", 0.0, 0.5, 0.3926], ["Ga", 0.1667, 0.8333, 0.3926], ["Ga", 0.0, 0.0, 0.3926], ["Ga", 0.1667, 0.3333, 0.3926], ["Ga", 0.3333, 0.6667, 0.3926], ["Ga", 0.3333, 0.1667, 0.3926], ["Ga", 0.5, 0.5, 0.3926], ["Ga", 0.6667, 0.8333, 0.3926], ["Ga", 0.5, 0.0, 0.3926], ["Ga", 0.6667, 0.3333, 0.3926], ["Ga", 0.8333, 0.6667, 0.3926], ["Ga", 0.8333, 0.1667, 0.3926], ["N", 0.1667, 0.6667, 0.3784], ["N", 0.3333, 1.0, 0.3784], ["N", 0.1667, 0.1667, 0.3784], ["N", 0.3333, 0.5, 0.3784], ["N", 0.5, 0.8333, 0.3784], ["N", 0.5, 0.3333, 0.3784], ["N", 0.6667, 0.6667, 0.3784], ["N", 0.8333, 1.0, 0.3784], ["N", 0.6667, 0.1667, 0.3784], ["N", 0.8333, 0.5, 0.3784], ["N", 0.0, 0.8333, 0.3784], ["N", 1.0, 0.3333, 0.3784], ["H", 0.3333, 1.0, 0.3557], ["H", 0.1667, 0.1667, 0.3557], ["H", 0.3333, 0.5, 0.3557], ["H", 0.5, 0.8333, 0.3557], ["H", 0.6667, 0.6667, 0.3557], ["H", 0.6667, 0.1667, 0.3557], ["H", 0.8333, 0.5, 0.3557], ["H", 0.0, 0.8333, 0.3557], ["H", 1.0, 0.3333, 0.3557], ["Ga", 0.0052, 0.5056, 0.9992], ["Ga", 0.1672, 0.8327, 0.9996], ["Ga", 0.9982, 0.9937, 0.9999], ["Ga", 0.1659, 0.3303, 0.9995], ["Ga", 0.3359, 0.6659, 0.0003], ["Ga", 0.3322, 0.1649, 0.9984], ["Ga", 0.4999, 0.4958, 0.0014], ["Ga", 0.6668, 0.8281, 0.0006], ["Ga", 0.5036, 0.9971, 0.0], ["Ga", 0.6661, 0.3307, 0.9989], ["Ga", 0.8352, 0.6643, 0.0009], ["Ga", 0.8326, 0.1646, 0.0023], ["N", 0.1707, 0.669, 0.0145], ["N", 0.3354, 0.9992, 0.0129], ["N", 0.1652, 0.1635, 0.0135], ["N", 0.3317, 0.4969, 0.0141], ["N", 0.5014, 0.8308, 0.0146], ["N", 0.4987, 0.3281, 0.0144], ["N", 0.668, 0.6634, 0.0147], ["N", 0.8346, 0.9973, 0.0146], ["N", 0.6665, 0.166, 0.0147], ["N", 0.8344, 0.4965, 0.0137], ["N", 0.0015, 0.831, 0.0147], ["N", 0.0015, 0.3348, 0.0135], ["Ga", 0.1672, 0.6672, 0.0576], ["Ga", 0.3337, 0.0001, 0.0569], ["Ga", 0.1667, 0.1663, 0.0572], ["Ga", 0.3328, 0.4996, 0.0576], ["Ga", 0.5001, 0.8332, 0.0578], ["Ga", 0.4997, 0.332, 0.0574], ["Ga", 0.667, 0.6664, 0.0579], ["Ga", 0.8337, 0.9994, 0.0578], ["Ga", 0.6661, 0.167, 0.0578], ["Ga", 0.8333, 0.499, 0.0573], ["Ga", 0.0004, 0.8331, 0.0578], ["Ga", 0.0008, 0.3343, 0.0573], ["N", 0.0, 0.5, 0.0719], ["N", 0.1667, 0.8333, 0.0719], ["N", 0.0, 0.0, 0.0719], ["N", 0.1667, 0.3333, 0.0719], ["N", 0.3333, 0.6667, 0.0719], ["N", 0.3333, 0.1667, 0.0719], ["N", 0.5, 0.5, 0.0719], ["N", 0.6667, 0.8333, 0.0719], ["N", 0.5, 0.0, 0.0719], ["N", 0.6667, 0.3333, 0.0719], ["N", 0.8333, 0.6667, 0.0719], ["N", 0.8333, 0.1667, 0.0719], ["Ga", 0.0, 0.5, 0.1154], ["Ga", 0.1667, 0.8333, 0.1154], ["Ga", 0.0, 0.0, 0.1154], ["Ga", 0.1667, 0.3333, 0.1154], ["Ga", 0.3333, 0.6667, 0.1154], ["Ga", 0.3333, 0.1667, 0.1154], ["Ga", 0.5, 0.5, 0.1154], ["Ga", 0.6667, 0.8333, 0.1154], ["Ga", 0.5, 0.0, 0.1154], ["Ga", 0.6667, 0.3333, 0.1154], ["Ga", 0.8333, 0.6667, 0.1154], ["Ga", 0.8333, 0.1667, 0.1154], ["N", 0.1667, 0.6667, 0.1297], ["N", 0.3333, 1.0, 0.1297], ["N", 0.1667, 0.1667, 0.1297], ["N", 0.3333, 0.5, 0.1297], ["N", 0.5, 0.8333, 0.1297], ["N", 0.5, 0.3333, 0.1297], ["N", 0.6667, 0.6667, 0.1297], ["N", 0.8333, 1.0, 0.1297], ["N", 0.6667, 0.1667, 0.1297], ["N", 0.8333, 0.5, 0.1297], ["N", 0.0, 0.8333, 0.1297], ["N", 1.0, 0.3333, 0.1297], ["Ga", 0.1667, 0.6667, 0.1731], ["Ga", 0.3333, 1.0, 0.1731], ["Ga", 0.1667, 0.1667, 0.1731], ["Ga", 0.3333, 0.5, 0.1731], ["Ga", 0.5, 0.8333, 0.1731], ["Ga", 0.5, 0.3333, 0.1731], ["Ga", 0.6667, 0.6667, 0.1731], ["Ga", 0.8333, 1.0, 0.1731], ["Ga", 0.6667, 0.1667, 0.1731], ["Ga", 0.8333, 0.5, 0.1731], ["Ga", 0.0, 0.8333, 0.1731], ["Ga", 1.0, 0.3333, 0.1731], ["N", 0.0, 0.5, 0.1874], ["N", 0.1667, 0.8333, 0.1874], ["N", 0.0, 0.0, 0.1874], ["N", 0.1667, 0.3333, 0.1874], ["N", 0.3333, 0.6667, 0.1874], ["N", 0.3333, 0.1667, 0.1874], ["N", 0.5, 0.5, 0.1874], ["N", 0.6667, 0.8333, 0.1874], ["N", 0.5, 0.0, 0.1874], ["N", 0.6667, 0.3333, 0.1874], ["N", 0.8333, 0.6667, 0.1874], ["N", 0.8333, 0.1667, 0.1874], ["Ga", 0.0, 0.5, 0.2309], ["Ga", 0.1667, 0.8333, 0.2309], ["Ga", 0.0, 0.0, 0.2309], ["Ga", 0.1667, 0.3333, 0.2309], ["Ga", 0.3333, 0.6667, 0.2309], ["Ga", 0.3333, 0.1667, 0.2309], ["Ga", 0.5, 0.5, 0.2309], ["Ga", 0.6667, 0.8333, 0.2309], ["Ga", 0.5, 0.0, 0.2309], ["Ga", 0.6667, 0.3333, 0.2309], ["Ga", 0.8333, 0.6667, 0.2309], ["Ga", 0.8333, 0.1667, 0.2309], ["N", 0.1667, 0.6667, 0.2451], ["N", 0.3333, 1.0, 0.2451], ["N", 0.1667, 0.1667, 0.2451], ["N", 0.3333, 0.5, 0.2451], ["N", 0.5, 0.8333, 0.2451], ["N", 0.5, 0.3333, 0.2451], ["N", 0.6667, 0.6667, 0.2451], ["N", 0.8333, 1.0, 0.2451], ["N", 0.6667, 0.1667, 0.2451], ["N", 0.8333, 0.5, 0.2451], ["N", 0.0, 0.8333, 0.2451], ["N", 1.0, 0.3333, 0.2451], ["H", 0.3333, 1.0, 0.2677], ["H", 0.1667, 0.1667, 0.2677], ["H", 0.3333, 0.5, 0.2677], ["H", 0.5, 0.8333, 0.2677], ["H", 0.6667, 0.6667, 0.2677], ["H", 0.6667, 0.1667, 0.2677], ["H", 0.8333, 0.5, 0.2677], ["H", 0.0, 0.8333, 0.2677], ["H", 1.0, 0.3333, 0.2677], ["O", 0.6505, 0.6577, 0.7211], ["Tb", 0.2216, 0.8878, 0.8738], ["Tb", 0.9011, 0.1375, 0.8677], ["O", 0.6523, 0.329, 0.9578], ["O", 0.1257, 0.9823, 0.9053], ["O", 0.6103, 0.8343, 0.6627], ["O", 0.3674, 0.8471, 0.9015], ["O", 0.084, 0.7255, 0.7739], ["Zr", 0.2639, 0.7883, 0.7543], ["Zr", 0.9824, 0.8052, 0.9301], ["O", 0.6339, 0.0997, 0.9052], ["O", 0.845, 0.6644, 0.96], ["O", 0.6557, 0.7013, 0.7786], ["O", 0.7617, 0.0172, 0.7192], ["Zr", 0.5555, 0.9495, 0.8728], ["Zr", 0.1437, 0.1397, 0.9318], ["O", 0.0675, 0.7124, 0.904], ["Tb", 0.774, 0.8453, 0.6893], ["O", 0.52, 0.3524, 0.7196], ["O", 0.1707, 0.5213, 0.906], ["O", 0.1112, 0.4813, 0.7894], ["Tb", 0.8457, 0.7149, 0.751], ["O", 0.5385, 0.4937, 0.8512], ["O", 0.2736, 0.6394, 0.6624], ["Tb", 0.6054, 0.4979, 0.8055], ["O", 0.5813, 0.3406, 0.8973], ["O", 0.1559, 0.8198, 0.958], ["O", 0.9258, 0.0014, 0.8362], ["O", 0.0853, 0.1965, 0.7827], ["O", 0.571, 0.7913, 0.8408], ["Tb", 0.9888, 0.125, 0.7387], ["O", 0.6889, 0.8957, 0.8933], ["Zr", 0.1374, 0.9764, 0.6911], ["O", 0.9416, 0.8816, 0.788], ["O", 0.9731, 0.3173, 0.7274], ["O", 0.6998, 0.1092, 0.8489], ["O", 0.5299, 0.0035, 0.9591], ["Tb", 0.9777, 0.3363, 0.9331], ["O", 0.2919, 0.1374, 0.6653], ["O", 0.8135, 0.5469, 0.7855], ["O", 0.8266, 0.1587, 0.9611], ["O", 0.1593, 0.3186, 0.9573], ["Tb", 0.1294, 0.4614, 0.6933], ["Tb", 0.3471, 0.498, 0.9311], ["O", 0.4102, 0.9121, 0.8394], ["Tb", 0.3753, 0.8348, 0.6858], ["O", 0.2866, 0.9338, 0.7219], ["Tb", 0.6635, 0.5175, 0.9321], ["Zr", 0.1042, 0.0572, 0.8102], ["O", 0.2854, 0.5314, 0.8422], ["O", 0.3792, 0.7124, 0.7805], ["O", 0.8991, 0.4957, 0.8456], ["Zr", 0.3576, 0.7146, 0.8242], ["Zr", 0.4673, 0.616, 0.7483], ["O", 0.3962, 0.1159, 0.8661], ["Tb", 0.3431, 0.3328, 0.6913], ["Tb", 0.7153, 0.1781, 0.6896], ["O", 0.3992, 0.4702, 0.783], ["Zr", 0.4027, 0.0775, 0.8165], ["O", 0.7736, 0.7022, 0.8339], ["Tb", 0.4045, 0.1478, 0.7431], ["Tb", 0.4962, 0.157, 0.9315], ["O", 0.0051, 0.9743, 0.9586], ["Zr", 0.2062, 0.6972, 0.9326], ["Zr", 0.6617, 0.6977, 0.873], ["O", 0.9623, 0.9041, 0.7214], ["O", 0.0363, 0.5265, 0.9585], ["O", 0.9024, 0.3358, 0.888], ["O", 0.5219, 0.4816, 0.6644], ["O", 0.7537, 0.0053, 0.7819], ["O", 0.8439, 0.5457, 0.7225], ["O", 0.6969, 0.3532, 0.6667], ["O", 0.3364, 0.6634, 0.9589], ["O", 0.1816, 0.8453, 0.6658], ["Zr", 0.4, 0.3058, 0.8682], ["O", 0.5217, 0.0313, 0.6646], ["O", 0.8899, 0.2321, 0.6624], ["Zr", 0.6911, 0.9912, 0.9376], ["O", 0.496, 0.489, 0.9612], ["O", 0.1637, 0.6317, 0.7263], ["O", 0.8076, 0.6745, 0.6664], ["O", 0.9742, 0.1426, 0.9132], ["Zr", 0.1981, 0.3822, 0.8058], ["Zr", 0.0717, 0.4889, 0.8622], ["O", 0.6708, 0.8347, 0.96], ["O", 0.2474, 0.2359, 0.8354], ["O", 0.5578, 0.2767, 0.8213], ["O", 0.9872, 0.9793, 0.6649], ["O", 0.4703, 0.81, 0.7302], ["O", 0.205, 0.1464, 0.7211], ["O", 0.4394, 0.9878, 0.7774], ["O", 0.8117, 0.711, 0.9014], ["O", 0.1856, 0.3434, 0.6638], ["O", 0.1682, 0.6893, 0.8427], ["Tb", 0.7121, 0.309, 0.8628], ["O", 0.5303, 0.5816, 0.9038], ["Zr", 0.7646, 0.8642, 0.8085], ["Zr", 0.6842, 0.498, 0.6934], ["Zr", 0.6159, 0.9909, 0.7518], ["O", 0.6146, 0.1533, 0.7346], ["O", 0.295, 0.1177, 0.7859], ["O", 0.0426, 0.317, 0.8409], ["O", 0.3203, 0.4902, 0.7203], ["Tb", 0.9732, 0.6888, 0.8186], ["Tb", 0.9654, 0.4869, 0.7554], ["O", 0.3165, 0.1545, 0.9571], ["O", 0.1707, 0.9325, 0.8286], ["O", 0.2892, 0.2974, 0.9038]]}, "definitions": "The barrier for holes is the channel's valence edge less the insulator's, and that for electrons is the insulator's conduction edge less the channel's. By our own rule, the glass's valence edge passes over one filled level for every 20 anions, which in oxides usually puts it 0.2 to 0.7 eV under the highest, and with nitrogen can put it further. Its conduction edge passes over up to as many empty levels that are spread over fewer than ten atoms.", "run_times": ["r²SCAN and HSE06 on the channel's crystal in our DFT code (4 atoms): 11 s on 16 vCPUs (Intel Xeon).", "melt, quench and vibrations of the glass with PET-MAD, 6 runs (99 atoms): 1,735 to 2,112 s each on 4 vCPUs (AMD EPYC).", "r²SCAN relaxation of the glass in our DFT code, 6 runs (99 atoms): 148 to 785 s each on 16 vCPUs (AMD EPYC).", "levels of the glass in our DFT code, once with HSE06 and twice with dielectric-dependent PBE0, 6 runs (99 atoms): 229 to 512 s each on 16 vCPUs (AMD EPYC, Intel Xeon).", "melt and quench of the insulator on the channel with PET-MAD, 10 runs (276 atoms): 884 to 5,832 s each on 16 vCPUs (AMD EPYC, Intel Xeon).", "r²SCAN relaxation of the stack in our DFT code, 10 runs (366 atoms): 311 to 855 s each on 16 vCPUs (AMD EPYC, Intel Xeon)."]}